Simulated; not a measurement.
{"formula": "CaCoTe2O8", "space_group": "Cmmm", "property": "orbital make-up of the electronic states", "method": {"name": "r²SCAN+U (U = 2.3 eV on Co), with Löwdin's projections of the states", "program": "our DFT code", "known_error": "In our tests on eleven compounds of Cr to Ni, VASP's U, which acts on other orbitals than our DFT code's, gave the d states 1 to 9 points more of the valence edge, in one made the lowest empty state another band's, and moved the d states' centre up by up to 0.4 eV and the anion's p down by up to 0.6 in the five where those were compared, while another choice of orbitals often changes a share by 10 to 60% of itself."}, "notes": ["Our DFT code projects the states on free atoms' orbitals, made orthogonal by Löwdin's method, and our own script averages over energy, so counts and shares are approximate.", "A shell's centre is the mean energy of the middle 80% of its filled states, over all its element's atoms, and its marks are the means around their 10% and 90% points. Its count includes its share of the bonds, so a formally empty shell has one too.", "What a shell has below the lowest energy that is counted, as in the 2s bands of N, O and F, is left out, so its count can be short.", "Energies are from the valence-band top, and states are counted down to −12 eV, or −17 for Te 5s. A shell may have gaps between its marks, so its centre is a mean and needn't be a level. Weight in a distant band can pull a mark far out, and the centre too.", "The U lowers the filled states of the shell that it acts on and raises the empty ones, so these figures depend on its size.", "The shares of the highest filled and the lowest empty state are means over any states that are degenerate with them. Those within 0.3 eV can differ, since a flatter band nearby can outweigh that state.", "The rest of the states lies in shells that aren't named, such as most elements' outer s, or in no orbital, as between the atoms. Most metals' empty p shells aren't projected on, so their neighbours' counts and shares take in part of that weight.", "The empty d shell of Ca is projected on for the shares, and not for the counts.", "The d shell of Ca is wide enough to take in part of the neighbours' states, so its weight in the filled states can be too high.", "These states are calculated without spin–orbit coupling, which would split Te 5p.", "The remaining notes are on the crystal's structure and ground state.", "In our tests on oxides, the gap in r²SCAN with a U missed measured ones by 0.5 eV on average, and was about as often too wide as too narrow.", "r²SCAN+U can choose the wrong magnetic order, or give one to a crystal that really has none."], "caution": "The crystal's structure or ground state is in some doubt; see the notes after the results.", "structure": {"cell": {"a": 6.622, "b": 7.125, "c": 6.241}, "sites": [["Ca", "2a", 0, 0, 0], ["Co", "2d", 0, 0, 0.5], ["Te", "4l", 0, 0.5, 0.2549], ["O", "4i", 0, 0.3264, 0], ["O", "4j", 0, 0.3153, 0.5], ["O", "8o", 0.2202, 0, 0.2642]], "relaxed_in": "r²SCAN+U (U = 2.3 eV on Co)", "starting_structure": "a calculated one from the Alexandria database"}, "values": {"filled_shells": {"Co 3d": {"electrons_per_atom": 7.1, "centre_eV": -2.61, "lower_mark_eV": -5.0, "upper_mark_eV": -0.3}, "Te 5s": {"electrons_per_atom": 0.7, "centre_eV": -10.27, "lower_mark_eV": -11.2, "upper_mark_eV": -8.5}, "Te 5p": {"electrons_per_atom": 1.3, "centre_eV": -6.09, "lower_mark_eV": -7.2, "upper_mark_eV": -3.8}, "O 2p": {"electrons_per_atom": 5.1, "centre_eV": -3.06, "lower_mark_eV": -6.7, "upper_mark_eV": -1.0}}, "shares_within_0.3_eV_of_the_valence_band_top_percent": {"Co 3d": 63, "O 2p": 34, "Ca 3d": 1, "Te 5s": 1, "the rest": 2}, "shares_within_0.3_eV_of_the_conduction_band_bottom_percent": {"O 2p": 34, "Te 5s": 27, "Co 3d": 7, "Ca 3d": 2, "the rest": 29}, "shares_of_the_highest_filled_state_percent": {"Co 3d": 63, "O 2p": 35, "the rest": 1}, "shares_of_the_lowest_empty_state_percent": {"O 2p": 31, "Te 5s": 25, "Co 3d": 10, "Ca 3d": 2, "the rest": 32}}, "ground_state": {"method": "r²SCAN+U", "program": "our DFT code", "energy_above_hull_meV_per_atom": 109, "magnetic_order": "antiferromagnetic"}, "notes_on_the_results": {"notes": ["The remaining notes are on the crystal's structure and ground state.", "The electrons with a U may settle in several states, and this is the lowest that a search found in this cell."]}, "run_times": {"this_property": ["Our DFT code, r²SCAN+U single point with density of states, 2 runs (24 atoms, 60 k-points, 648-point k-mesh for the density of states, spin-polarised): 55 to 63 s each on 16 vCPUs (AMD EPYC).", "Of these, the runs added for the analysis of the shells (methods run: r²SCAN+U) used 17 vCPU-minutes.", "Of these, the runs added for the analysis of the band edges (methods run: r²SCAN+U) used 15 vCPU-minutes.", "A calculation may also rest on runs that weren't added for it."]}}